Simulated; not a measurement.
{"molecule": "SiCl(OMe)3", "what": "The cross section and rate for the ionisation of chlorotrimethoxysilane by electrons, with its polarisability, in the gas", "formula": "C3H9ClO3Si", "ligands": {"OMe": "methoxo"}, "about": "Each species is calculated as one molecule in vacuum, in its lowest form found. Molecules are chosen to fill series, and some have never been made.", "series": ["The ions of MCl(OMe)3, in the gas", "The ions of Si(OMe)3X, in the gas", "The ions of SiClX3, in the gas", "The ions of SiCl₄₋ₙ(OMe)ₙ, in the gas", "The ions of SiCl(OMe)ₙ, in the gas"], "method": {"structure": "The lowest form found of the neutral, a singlet, from starts that the learned potential OrbMol-v2 proposed. It was relaxed in ωB97X-D3(BJ), in PySCF.", "cross_section": "The binary-encounter-Bethe (BEB) model of Kim and Rudd (Phys. Rev. A 50, 3954), a formula with no fitted constant, on the binding and kinetic energies of Hartree–Fock orbitals from PySCF 2.15.1. Those are in def2-TZVP. The level with the largest share (79%) of the orbital that ωB97X-D3(BJ)'s ion lacks is moved to ωB97M-V's vertical ionisation energy, as is any that lies above that, and the others keep Hartree–Fock's energies, which are often too deep. The rates depend strongly on those levels, so they're rougher than the peak. It's the total over all the ions that a collision gives, but leaves out excitation followed by autoionisation. Orbitals of like energies are listed together. Atoms beyond Ne have that basis uncontracted, and SBKJC core potentials, after Huo and Kim (Chem. Phys. Lett. 319, 576). Ionisation from those cores is left out.", "on_G₀W₀'s_levels": "The same sum, on ωB97X-D3(BJ)'s orbitals in that basis, with their binding energies from PySCF's G₀W₀ (density-fitted, by analytic continuation), and with no level moved. Each estimates a band of the photoelectron spectrum, without spin–orbit coupling, though beyond about 20 eV a real band often breaks up into satellites. Levels that DFT puts deeper than 40 eV only keep DFT's energies, and are marked so. A level's make-up is Löwdin's, in the free atoms' orbitals.", "dipole_and_polarisability": "ωB97M-V without its VV10 term, in PySCF, with all electrons in x2c-TZVPPall and diffuse functions. The polarisability is the electronic part alone, from the dipole in small static fields."}, "checks_against_measurements": ["On 13 measured peak cross sections of main-group molecules (etchants, CO2 and halides of Si, Ga, Ge and Sn), BEB on Hartree–Fock's levels is off by a mean of 1.54 Å² (20.6%), and it misses the limits that were set beforehand (20% in values, 50% in their differences, and 85% of those with the right sign). Its mean signed error is -9.8%, and its largest is 3.71 Å². Its differences between related molecules are 38% off, and 10 of the 11 that are clearly not zero have the right sign. On those 13, BEB on G₀W₀'s levels is off by 22.7%, and misses the limits too. On 7 more (alcohols, oxides of nitrogen and C2H2), which are too few to judge, the two are off by 12.5% and 20.6%, or 16.1% and 19.5% with a rough value for SiMe4.", "The rates, and the cross sections away from the peak, aren't checked.", "On 240 measured photoelectron bands up to 20 eV, of 50 small closed-shell molecules with no metal (matched in order), G₀W₀ is off by a mean of 0.24 eV (1.6%) and at most 1.0 eV, which passes the limit of 3% that was set beforehand. On 58 measured first bands of closed shells, many with heavy atoms, G₀W₀ is off by a mean of 0.15 eV (1.3%) and at most 0.5 eV, which passes the limit of 3% that was set beforehand. Radicals' aren't checked.", "On 16 measured polarisabilities (of hydrides, halides, three metallocenes and OsO4), ωB97M-V is off by a mean of 0.31 Å³ (3.6%), which passes the limit of 6% that was set beforehand, as do its trends. It had no case like this one, so this counts as unchecked."], "vertical_ionisation_energy_eV": {"ωB97M-V": 10.85, "PBE0-D3(BJ)": 10.31, "r²SCAN-D4": 9.85, "B2GP-PLYP-D3(BJ)": 10.77, "CCSD(T)": 11.08}, "Hartree–Fock_orbitals_[binding_eV,kinetic_eV,electrons]": [[12.4, 39.3, 4, "moved to the ionisation energy"], [12.8, 47.3, 2], [13.0, 40.5, 4], [13.3, 49.7, 2], [13.4, 43.0, 4], [15.3, 25.8, 2], [16.5, 38.9, 2], [16.7, 44.4, 4], [17.3, 37.0, 4], [17.8, 36.9, 2], [18.4, 42.5, 4], [19.9, 41.2, 2], [25.3, 42.3, 4], [25.8, 39.6, 2], [29.7, 14.9, 2], [36.8, 70.8, 4], [37.7, 65.3, 2], [307.1, 436.0, 6], [559.5, 794.3, 6]], "BEB_cross_section_Å²": {"12 eV": 0.221, "15 eV": 1.45, "20 eV": 4.76, "30 eV": 10.6, "50 eV": 16.0, "70 eV": 17.6, "100 eV": 17.6, "200 eV": 14.4, "500 eV": 8.69, "1000 eV": 5.31}, "its_peak": {"eV": 84, "Å²": 17.8}, "BEB_rate_coefficient_for_Maxwellian_electrons_m³_per_s": {"kT = 2 eV": {"value": 2.1e-16, "with_the_methods'_highest_and_lowest_ionisation_energies": [1.9e-16, 3.2e-16]}, "kT = 3 eV": {"value": 2.1e-15, "with_the_methods'_highest_and_lowest_ionisation_energies": [2e-15, 2.7e-15]}, "kT = 5 eV": {"value": 1.7e-14, "with_the_methods'_highest_and_lowest_ionisation_energies": [1.7e-14, 1.9e-14]}, "kT = 10 eV": {"value": 1e-13, "with_the_methods'_highest_and_lowest_ionisation_energies": [1e-13, 1.1e-13]}}, "on_G₀W₀'s_levels": {"G₀W₀_levels_[binding_eV,kinetic_eV,electrons,make-up]": [[11.3, 51.3, 4, "60% O 2p"], [11.6, 51.2, 2, "61% O 2p"], [12.0, 44.5, 4, "45% O 2p, 29% Cl 3p"], [12.1, 53.2, 2, "60% O 2p"], [12.4, 34.9, 4, "45% Cl 3p, 22% O 2p"], [14.5, 26.3, 2, "46% Cl 3p, 24% C 2p"], [15.4, 36.5, 2, "47% C 2p, 24% O 2p"], [15.6, 42.2, 4, "40% C 2p, 37% O 2p"], [16.0, 35.1, 4, "44% C 2p, 31% O 2p"], [16.3, 34.8, 2, "35% O 2p, 29% C 2p"], [16.9, 42.6, 4, "47% O 2p, 29% C 2p"], [18.3, 41.1, 2, "38% O 2p, 22% C 2p"], [22.7, 44.3, 4, "38% C 2s, 31% H 1s"], [23.2, 40.6, 2, "37% C 2s, 26% H 1s"], [25.2, 15.3, 2, "82% Cl 3s"], [31.4, 71.1, 4, "67% O 2s"], [32.2, 64.7, 2, "63% O 2s"], [281.0, 435.6, 6, "99% C 1s", "DFT's"], [523.1, 793.8, 6, "100% O 1s", "DFT's"]], "BEB_cross_section_Å²": {"12 eV": 0.138, "15 eV": 1.84, "20 eV": 5.9, "30 eV": 12.4, "50 eV": 18.2, "70 eV": 19.7, "100 eV": 19.5, "200 eV": 15.9, "500 eV": 9.5, "1000 eV": 5.8}, "its_peak": {"eV": 80, "Å²": 19.8}, "BEB_rate_coefficient_for_Maxwellian_electrons_m³_per_s": {"kT = 2 eV": 2.5e-16, "kT = 3 eV": 2.6e-15, "kT = 5 eV": 2e-14, "kT = 10 eV": 1.2e-13}, "agreement": "Its first level, at 11.26 eV, is 4% above ωB97M-V's vertical ionisation energy without its spin–orbit shift. Its peak is 12% above that on Hartree–Fock's levels, and its rate at kT = 3 eV is 23% above theirs."}, "in_ωB97M-V": {"dipole_moment_D": 0.02, "mean_polarisability_Å³": 12.7}, "atoms_in_ωB97X-D3(BJ)_Å": "Si 0.000 0.000 0.000; Cl 1.354 1.495 0.425; C 1.692 -1.972 0.665; O 0.430 -1.333 0.807; H 1.720 -2.829 1.352; H 1.834 -2.333 -0.367; H 2.513 -1.282 0.920; C -0.256 0.712 -2.573; O 0.019 -0.279 -1.592; H 0.444 1.559 -2.484; H -0.137 0.253 -3.565; H -1.288 1.086 -2.472; C -1.798 0.864 1.794; O -1.471 0.485 0.464; H -2.851 1.178 1.810; H -1.169 1.706 2.128; H -1.664 0.018 2.487", "run_times": ["ωB97X-D3(BJ) relaxations of a neutral species, with its vibrations, and its single points in four functionals and with spin–orbit coupling, and its ions at that structure, its Hartree–Fock orbitals and its dipole in small fields, in PySCF (17 atoms): 901 s on 8 vCPUs (AMD EPYC).", "ωB97X-D3(BJ) single points of a neutral and its cation, with the neutral's Hartree–Fock orbitals and G0W0 levels, in PySCF (17 atoms): 134 s on 8 vCPUs (Intel Xeon)."]}